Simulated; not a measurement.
{"subject": "Segregation of Cu in place of Ni to the coincidence interface of NiAl(110) with O-terminated α-quartz SiO2(0001)", "series": ["Guests in place of Ni at the coincidence interface of NiAl(110) with O-terminated α-quartz SiO2(0001), in which the guest changes", "Cu in place of Ni at the interfaces of NiAl (CsCl type), in which the other material or the faces that meet changes"], "method": "Plane-wave PAW r²SCAN, at a cutoff of 540 eV, with no spin–orbit coupling, zero-point energy or entropy. The periodic cell has 320 sites and one guest for every 1.74 nm² of the interface, 8.6 Å from its images. Its size is fixed, and its second interface, whose atoms are held, is 12.1 Å away across the NiAl. The learned potential PET-MAD proposed forms at the interface from 114 starts. r²SCAN relaxed 8 of those forms, mostly the likeliest to be lowest. The perfect crystal, in a cell of 128 sites, was searched likewise. Throughout, the perfect crystal included, the guest replaces one Ni atom. It may prefer another sort of site, which isn't compared here. A guest beside a vacancy wasn't tried, and a large one may lie lower there. Nor was it tried on the sites of the SiO2 or inside that, where it may lie lower. Relaxations ran to 0.015 eV/Å, looser than the program's default, on 2 k-points with a Gaussian smearing of 0.25 eV. Each energy is a single point on 14 k-points, at a smearing of 0.15 eV, with a search for lower electronic states, extrapolated to no smearing. In those the program solves a few k-points and interpolates to the rest, which isn't its default, and the search's trials take a coarser mesh. The other cells' meshes are about as dense. The other methods are such single points on r²SCAN's lowest structures, scaled to their own volume of NiAl: PBEsol (510 eV, lengths × 0.9993) and RPBE (510 eV, lengths × 1.0186). Neighbours are an element's atoms up to 1.25 times as far as its nearest. A segregation energy is a form's energy less that of the guest's lowest form in the perfect crystal, so a negative one means that the interface binds it. Whether the guest would dissolve or precipitate isn't tested.", "known_errors": "In our tests on 6 cases at interfaces, twice the area moved the lowest segregation energy by 0.04 eV on average (8% of the mean size, and at most 0.11 eV), and the change in the work of separation by 0.07 eV on average (8% of the mean size, and at most 0.18 eV). Harder searches on other potentials found a form over 0.05 eV lower, in the bulk or at the interface, in none of 20 random cases, and on the faces in 4 of 20. None of those tests had a compound wire or SiO2. ", "lab_check": "Too few measurements could be compared to pass or fail our segregation energies at interfaces. Against the only one, a loosely measured enthalpy at Al's interface with Al₂O₃, r²SCAN bound the guest too weakly, by 57% of the measured size.", "clean_interface": {"method": "r²SCAN", "surface_cells_of_wire_and_partner": [15, 8], "angle_between_their_shortest_lattice_vectors_deg": 30.0, "wire_strain_percent": 0, "partner_principal_strains_percent": [2.9, 0.8], "wire_thickness_A": 12.1, "partner_thickness_A": 10.9, "wire_atoms_in_a_full_layer": 30, "wire_atoms_added_at_the_interface": 4, "wires_outer_layers": [{"atoms": 5, "spacing_from_the_partners_first_layer_A": 0.46}, {"atoms": 29, "spacing_from_the_partners_first_layer_A": 2.39}], "pairs_across_the_interface": {"Al-O": {"shortest_A": 1.72, "within_2.24_A": {"pairs_per_nm2": 14.4, "mean_A": 1.88}}, "Al-Si": {"shortest_A": 2.82}, "Ni-O": {"shortest_A": 2.18, "within_2.28_A": {"pairs_per_nm2": 1.1, "mean_A": 2.21}}, "Ni-Si": {"shortest_A": 3.21}}, "work_of_separation_J_m2": 5.68, "parted_face": "The faces keep the interface's own arrangement or number of atoms, so they aren't both perfect.", "work_of_adhesion_against_a_perfect_face_J_m2": 5.0, "work_of_parting_one_layer_within_the_wire_J_m2": 3.37, "bonds_that_the_partners_bare_face_formed_A": {"O-O": [1.44, 1.61, 1.61, 1.61, 1.61, 1.62, 1.62]}, "partner": "Every layer of it has distorted, by 0.31 to 1.19 Å.", "found_by": "learned potentials' searches over translations and the number of the wire's formula units, with the lowest forms relaxed in r²SCAN. The orientation and termination were chosen, and the interface was kept sharp.", "antisites": "The clean interface already has Ni on sites of the crystal's Al (1.3 to 1.6 Å from the plane). Sites here are named by their atoms in the clean cell. So a guest or vacancy in such an atom's place is really on the other sublattice, and its binding includes that antisite's removal, while the other element in its place restores the crystal's order."}, "in_the_perfect_crystal": [{"form": "in place of Ni", "r²SCAN": {"site_without_the_guest": {"neighbours": "8 Al at a mean 2.48 Å and 6 Ni at a mean 2.86 Å", "Voronoi_volume_A3": 11.7}, "guest_to_neighbours_A": {"Al": [2.51, 2.51, 2.51, 2.51, 2.51, 2.51, 2.51, 2.51], "Ni": [2.87, 2.87, 2.87, 2.87, 2.87, 2.87]}, "guest_Voronoi_volume_A3": 12.1, "largest_move_of_the_host_A": 0.03, "guest_Bader_charge_e": -1.46}}], "at_the_interface": [{"form": "in place of Ni, 1.6 Å from the plane", "such_places_per_nm2": 0.57, "r²SCAN": {"site_without_the_guest": {"neighbours": "5 Ni at a mean 2.43 Å and 5 Al at a mean 2.67 Å", "Voronoi_volume_A3": 14.8}, "guest_to_neighbours_A": {"Ni": [2.4, 2.42, 2.44, 2.46, 2.53], "Al": [2.61, 2.69, 2.79, 2.83, 2.85], "O": [3.31, 3.32, 3.58, 3.64, 4.01]}, "guest_Voronoi_volume_A3": 15.6, "largest_move_of_the_host_A": 0.5, "guest_Bader_charge_e": -0.31, "segregation_energy_eV": -1.0}}, {"form": "in place of Ni, 1.3 Å from the plane", "such_places_per_nm2": 0.57, "r²SCAN": {"site_without_the_guest": {"neighbours": "6 Al at a mean 2.73 Å and 6 Ni at a mean 2.52 Å", "Voronoi_volume_A3": 13.0}, "guest_to_neighbours_A": {"Ni": [2.44, 2.48, 2.51, 2.51, 2.53, 2.63], "Al": [2.53, 2.71, 2.84, 2.86, 2.91, 2.95], "O": [3.27, 3.64, 3.66, 3.87, 3.89, 3.94]}, "guest_Voronoi_volume_A3": 13.9, "largest_move_of_the_host_A": 0.25, "guest_Bader_charge_e": -0.37, "segregation_energy_eV": -0.71}}, {"form": "in place of Ni, 1.4 Å from the plane", "such_places_per_nm2": 0.57, "r²SCAN": {"site_without_the_guest": {"neighbours": "4 Al at a mean 2.64 Å and 6 Ni at a mean 2.47 Å", "Voronoi_volume_A3": 12.4}, "guest_to_neighbours_A": {"Al": [2.32, 2.68, 2.81, 2.86, 2.89], "Ni": [2.44, 2.47, 2.48, 2.48, 2.53, 2.55]}, "guest_Voronoi_volume_A3": 12.8, "largest_move_of_the_host_A": 0.06, "guest_Bader_charge_e": -0.81, "segregation_energy_eV": -0.7}}, {"form": "in place of Ni, 1.6 Å from the plane", "such_places_per_nm2": 0.57, "r²SCAN": {"site_without_the_guest": {"neighbours": "5 Al at a mean 2.44 Å, 4 Ni at a mean 2.68 Å and 2 O at a mean 2.97 Å", "Voronoi_volume_A3": 14.7}, "guest_to_neighbours_A": {"Al": [2.37, 2.4, 2.52, 2.6, 2.75], "Ni": [2.5, 2.6, 2.77, 2.9], "O": [2.8, 2.98]}, "guest_Voronoi_volume_A3": 15.4, "largest_move_of_the_host_A": 0.16, "guest_Bader_charge_e": -0.91, "segregation_energy_eV": -0.59}}, {"form": "in place of Ni, 1.5 Å from the plane", "such_places_per_nm2": 0.57, "r²SCAN": {"site_without_the_guest": {"neighbours": "5 Al at a mean 2.44 Å, 5 Ni at a mean 2.75 Å and 3 O at a mean 3.20 Å", "Voronoi_volume_A3": 13.8}, "guest_to_neighbours_A": {"Al": [2.43, 2.43, 2.5, 2.59, 2.65], "Ni": [2.45, 2.69, 2.83, 2.87, 3.02], "O": [2.84, 3.2, 3.3]}, "guest_Voronoi_volume_A3": 14.3, "largest_move_of_the_host_A": 0.09, "guest_Bader_charge_e": -0.92, "segregation_energy_eV": -0.54}}, {"form": "in place of Ni, 1.4 Å from the plane", "such_places_per_nm2": 0.57, "r²SCAN": {"site_without_the_guest": {"neighbours": "1 O at a mean 2.35 Å, 5 Al at a mean 2.46 Å and 5 Ni at a mean 2.73 Å", "Voronoi_volume_A3": 13.6}, "guest_to_neighbours_A": {"O": [2.39], "Al": [2.4, 2.45, 2.47, 2.66, 2.67], "Ni": [2.43, 2.76, 2.83, 2.86, 2.86]}, "guest_Voronoi_volume_A3": 14.4, "largest_move_of_the_host_A": 0.07, "guest_Bader_charge_e": -0.71, "segregation_energy_eV": -0.52}}, {"form": "in place of Ni, 1.4 Å from the plane (the roomiest site)", "such_places_per_nm2": 0.57, "r²SCAN": {"site_without_the_guest": {"neighbours": "6 Al at a mean 2.50 Å and 4 Ni at a mean 2.80 Å", "Voronoi_volume_A3": 15.5}, "guest_to_neighbours_A": {"Al": [2.43, 2.48, 2.59, 2.61, 2.64, 2.74], "Ni": [2.66, 2.7, 2.72, 3.08], "O": [3.33, 3.61, 3.69, 3.79, 3.93, 4.0, 4.15]}, "guest_Voronoi_volume_A3": 16.3, "largest_move_of_the_host_A": 0.11, "guest_Bader_charge_e": -1.04, "segregation_energy_eV": -0.46}}, {"form": "in place of Ni, 3.4 Å from the plane (the tightest site)", "such_places_per_nm2": 0.57, "r²SCAN": {"site_without_the_guest": {"neighbours": "7 Ni at a mean 2.79 Å and 7 Al at a mean 2.46 Å", "Voronoi_volume_A3": 11.4}, "guest_to_neighbours_A": {"Ni": [2.42, 2.73, 2.82, 2.83, 2.86, 2.89, 2.94], "Al": [2.48, 2.48, 2.48, 2.49, 2.5, 2.51, 2.53]}, "guest_Voronoi_volume_A3": 11.8, "largest_move_of_the_host_A": 0.05, "guest_Bader_charge_e": -1.2, "segregation_energy_eV": -0.13}}], "lowest_form": {"segregation_energy_eV": {"r²SCAN": -1.0, "PBEsol": -0.87, "RPBE": -0.98}, "agreement": "The methods agree on the sign. In r²SCAN, PBEsol and RPBE the interface binds the guest. They span 0.13 eV, or 13% of the largest."}, "cohesion": {"method": "The cell is parted between its two materials by 13 Å of vacuum, with a dipole correction, and relaxed. The change in the work of separation is the guest's energy on the faces less that in its lowest form at the interface (Rice and Wang's measure), so a positive one strengthens it and a negative one embrittles it. This is ideal brittle parting, with no plasticity, and it matters only as far as the guest gathers there. r²SCAN relaxed 3 of the potential's forms on the faces. The two materials stay joined at the cell's second interface.", "lab_check": "This sort missed its lab check, of the sign of a guest's effect on adhesion. With the guest in the lowest form that counted on either face, r²SCAN (in some cases r²SCAN+rVV10) had the right sign in 12 of 13 cases where it lowers a measured adhesion, and in 6 of 11 where it raises one (3 of 11 before we found values on oxides' faces unsound, and stopped counting them). With the guest kept on the wire's face those were 9 of 13 and 9 of 11. Most of the measurements are loose, and a bare face can be far more reactive than a real one.", "doubts": ["The bare oxygen-rich face is far more reactive than a real one, and the lowest way of pairing its oxygens wasn't searched for.", "Some of these results are doubtful; see the notes after them."], "with_the_guest_on_the_face_of_the_wire": {"form": "in place of Ni, 2.0 Å beneath the outermost plane of the face of NiAl, though open to the vacuum", "r²SCAN": {"site_without_the_guest": {"neighbours": "5 Ni at a mean 2.51 Å and 5 Al at a mean 2.72 Å"}, "guest_to_neighbours_A": {"Ni": [2.46, 2.49, 2.49, 2.52, 2.59], "Al": [2.68, 2.82, 2.84, 2.87, 2.98]}, "largest_move_of_the_host_A": 0.4, "guest_Bader_charge_e": -0.12, "change_in_work_function_eV": 0.03, "segregation_energy_eV": -1.0}, "change_in_work_of_separation_eV_per_guest": {"r²SCAN": 0.0, "PBEsol": -0.08, "RPBE": 0.05}, "at_this_coverage": {"r²SCAN": {"J_m2": 0.0, "percent_of_the_clean_work": 0.0}}, "agreement": "In PBEsol it lowers the work of this parting, which may not be the easiest. In r²SCAN and RPBE the value is within 0.05 eV of zero. They span 0.13 eV, or 162% of the largest."}, "with_the_guest_on_the_face_of_the_other_material": "No value is given. That parting may be the easier one.", "notes_on_the_results": {"doubts": ["In r²SCAN, PBEsol and RPBE, on the faces, the cell without the guest is magnetic, and the guest can change its moments.", "The clean NiAl parts more easily within itself, so this isn't where the joint would break, and its own atoms may also gain by staying on the other face.", "So its faces are metastable, and the value of a guest that disturbs them is unsure by up to about 1.0 eV."]}}, "structure": {"about": "The lowest form at the interface, relaxed in r²SCAN, in Å, from the guest outwards. The interface is normal to z.", "cell": [[8.591, 0.0, 0.0], [0.0, 20.248, 0.0], [-0.206, -1.118, 22.998]], "atoms": "Cu 0.00 0.00 0.00; Ni 1.51 -0.05 -1.87; Ni -1.55 -0.03 -1.86; Ni -1.46 1.95 -0.14; Ni 1.36 2.04 -0.12; Ni 1.51 -2.03 0.07; Al -0.06 -2.01 -1.65; Al -0.03 1.98 1.83; Al -0.02 1.96 -1.98; Al 2.80 0.11 0.35; Al -2.81 0.05 0.49; O 2.58 -0.51 2.01; O -1.53 1.41 2.58; O 1.11 1.52 3.05; O -2.93 -1.28 1.74; Al -0.02 -0.07 -3.86; Al -2.83 -2.09 -1.71; Si 2.10 0.30 3.29; Ni -0.12 3.96 0.25; Al 2.89 1.96 -1.93; Al 2.91 -2.08 -1.76; O -0.97 -1.55 3.57; Al -2.95 1.99 -1.94; Al -0.01 -4.08 0.65; O -1.50 -3.47 1.71; Si -2.14 -2.32 2.74; Ni 1.42 -2.07 -3.73; Ni -1.43 -2.08 -3.74; Ni 1.37 -4.04 -1.55; Ni -4.25 -0.10 -1.61; Ni 1.42 3.99 -1.82; Ni 1.45 1.92 -3.93; Ni -1.48 1.97 -3.92; Ni -1.42 -4.12 -1.64; Ni -1.46 3.99 -1.91; O 1.50 -0.74 4.38; Ni 4.24 2.05 0.08; Ni -4.26 -2.16 0.20; Al 2.90 -0.08 -3.85; Al -2.90 -0.07 -3.87; Al 2.64 4.05 0.45; Al -2.76 3.99 0.24; Si -2.10 2.46 3.64; Si 0.02 -1.29 4.84; Al 2.87 -4.10 0.42; Al -2.80 -4.21 0.44; O 1.58 -4.56 1.78; Al 3.90 2.56 2.33; O 3.50 1.27 3.74; O -0.86 3.49 3.94; O 2.78 3.98 2.38; Al 0.01 -4.09 -3.67; Al 0.00 3.98 -3.88; O -3.33 3.32 3.09; O -3.12 -3.13 3.78; Al -0.46 5.44 2.07; O -2.68 1.66 4.94; O -0.57 -0.19 5.88; Ni 1.41 -0.09 -5.90; Ni 4.23 4.02 -1.76; Ni -1.42 -0.07 -5.93; Ni 4.32 -2.11 -3.77; Ni -4.25 -4.09 -1.65; Ni 4.27 1.96 -4.00; Al 2.84 -4.10 -3.67; Al 2.83 3.98 -3.83; Al -2.84 -4.11 -3.69; O 0.16 -2.70 5.60; Al -0.01 -2.09 -5.86; Ni -1.47 6.06 0.01; Ni 1.34 6.09 0.14; Al 0.00 5.98 -1.82; O 2.93 -3.91 3.91; Al -0.01 1.95 -5.95; Al -2.91 4.00 -3.86; Ni -1.37 -6.18 0.11; Al 0.03 -6.12 -1.74; Ni 1.40 -6.22 0.18; Si 2.09 -5.14 3.26; Si 0.10 3.75 5.24; O 1.58 4.19 4.75; Si 2.20 5.05 3.51; O 0.13 2.40 6.08; O 1.04 5.91 2.82; Al 2.84 -2.09 -5.80; Al -2.82 -2.09 -5.83; O 0.75 -5.47 4.07; Si -4.25 1.42 5.20; Al 2.83 6.02 -1.73; Al 2.82 1.92 -5.99; Al -2.87 1.93 -5.97; Al -2.91 6.01 -1.85; Si -0.26 1.05 6.87; Al 2.84 -6.12 -1.71; Al -2.85 -6.14 -1.72; O -1.61 6.09 3.20; O 4.04 0.02 5.86; Ni 1.38 -4.09 -5.69; Ni -1.38 -4.13 -5.70; Ni 1.42 3.97 -5.87; Ni -1.45 3.96 -5.87; Ni 1.44 6.01 -3.79; Ni -1.44 6.04 -3.81; Ni -1.40 -6.14 -3.69; Ni 1.42 -6.13 -3.74; Ni 4.30 -0.10 -5.95; Ni -4.24 6.03 0.10; Si -4.30 -3.70 4.77; Ni 4.27 -6.13 0.14; O 3.75 2.66 6.04; O 4.04 -2.60 5.93; Si -0.32 -3.75 6.74; O 3.00 -6.44 3.18; O -0.59 4.94 6.07; O 1.06 0.78 7.76; O -1.63 -6.60 4.08; Al 0.01 -0.09 -7.93; Si -0.34 -6.22 4.97; O 3.34 6.04 4.05; O -1.59 1.27 7.78; Al -0.07 8.04 0.13; O -0.76 -5.17 6.12; Si 4.08 -1.27 6.82; Al 0.04 -8.16 0.31; Ni 4.23 3.97 -5.85; Ni 4.32 -4.12 -5.68; Ni 4.22 6.00 -3.78; O 2.76 -1.22 7.75; O -1.64 -3.24 7.49; Ni 4.29 -6.11 -3.70; Ni 1.50 8.05 -1.68; Al -0.01 6.00 -5.83; O -3.14 -1.15 7.67; Ni -1.50 8.04 -1.80; Ni 1.38 -2.11 -7.99; Ni -1.38 1.94 -8.08; Al 0.02 -6.15 -5.76; Ni 1.40 -8.13 -1.79; Al 2.87 -0.12 -7.94; Ni -1.34 -2.12 -8.09; Al -2.87 -0.11 -7.97; Ni -1.44 -8.16 -1.76; Ni 1.33 1.96 -8.14; O -4.01 -5.11 5.52; Al 2.93 8.01 0.69; Al -2.80 8.10 0.56; Si -2.04 7.55 3.59; Al -2.91 -8.16 0.51; Ni 2.87 -8.20 0.14; O -3.77 5.12 5.96; O 0.90 -3.92 7.76; Al -0.04 4.01 -7.86; Al -2.90 5.99 -5.80; Al 2.83 -6.14 -5.70; Al 2.83 6.00 -5.85; Al -2.83 -6.14 -5.72; Al 0.02 8.03 -3.76; Al 0.00 -4.14 -7.85; Al 3.48 -7.84 2.30; O -3.29 -7.91 2.38; Si 2.13 -0.03 8.65; Al -0.01 -8.18 -3.78; Si -4.30 3.93 6.91; Si -2.19 -2.13 8.52; O -3.03 3.49 7.78; Al 2.83 -4.13 -7.60; Si -2.23 -8.04 3.63; Al -2.77 -4.16 -7.66; O -2.41 8.53 2.34; Ni 4.31 -2.14 -7.82; Al -2.92 3.96 -7.80; Al 2.82 3.97 -7.88; Ni 4.27 8.06 -1.63; Ni 4.28 1.91 -8.01; Si -2.15 2.49 8.69; Al 2.85 8.05 -3.72; Al -2.92 8.04 -3.76; Ni -4.25 -8.13 -1.79; Si -0.36 6.19 7.05; O -0.92 -1.45 9.24; Si -4.30 6.48 5.28; O -3.12 7.47 4.78; Al 2.86 -8.14 -3.76; Al -2.84 -8.16 -3.76; O 3.19 8.57 2.40; O 0.25 -7.57 5.66; O 3.04 4.44 7.78; O -0.75 8.55 4.03; O -1.07 -9.02 3.24; O 0.18 7.47 6.22; O 3.38 0.86 9.17; O -0.83 3.21 9.24; O 2.92 -5.60 7.57; Ni -1.42 -0.23 -9.83; Ni 1.53 -0.09 -9.83; Ni -1.32 -6.14 -7.73; Si 4.10 -6.20 6.63; Ni -1.45 8.02 -5.76; Ni -1.48 6.01 -7.86; O 0.75 5.79 8.13; Si 2.01 -4.73 8.59; Ni 1.45 8.03 -5.82; Ni 1.38 6.05 -7.92; O 1.39 -0.53 9.98; Al -0.78 9.77 2.37; Ni 1.44 -6.19 -7.86; Ni 1.36 10.03 0.23; Ni 1.40 -8.19 -5.81; Ni -1.43 -8.19 -5.83; Ni -1.38 -10.12 0.04; O 3.49 -7.56 5.93; Al 0.04 10.06 -1.81; Si 0.27 8.77 5.31; O 1.75 8.98 4.69; O 1.02 9.97 2.39; O -1.77 6.57 7.75; Si 2.30 9.57 3.27; O 3.52 7.37 6.40; Si 2.03 5.11 8.83; O -3.06 -8.69 4.85; O 2.91 -3.59 9.33; O 3.17 -9.26 3.78; O -3.21 -6.60 7.52; O -3.13 -2.75 9.66; Al -0.03 2.17 -10.30; Al -2.95 -2.18 -9.93; Al 2.94 -2.26 -9.92; Si 0.01 -1.15 10.53; Al -2.83 1.94 -10.02; O -3.08 2.06 9.94; Ni -1.63 4.06 -9.68; Ni 1.68 -4.26 -9.58; Al 2.82 2.04 -10.04; Al -2.89 10.07 -1.77; Al 0.04 -2.42 -10.35; Ni 4.24 -6.12 -7.60; Al 2.83 10.12 -1.69; Ni 1.36 4.21 -9.73; Ni 4.23 8.02 -5.75; Ni 4.27 5.96 -7.86; O 1.55 3.98 9.87; Ni -1.67 -4.26 -9.77; Ni 4.24 0.01 -9.94; Ni -1.44 10.03 -3.76; Ni 1.45 10.07 -3.77; Ni 4.35 -8.16 -5.75; Ni -4.28 10.07 0.11; Si 0.01 -8.71 6.78; Si 0.11 3.57 10.50; Si 4.00 -8.93 5.25; Ni 4.30 -4.23 -9.38; Al -0.04 8.06 -7.72; O -1.23 -6.26 9.29; O 1.28 -5.65 9.70; Al -0.03 -8.20 -7.83; Ni 4.31 4.02 -9.72; Si -4.35 1.23 10.49; O -1.28 -8.36 7.68; Si -2.18 -7.32 8.53; Al -2.93 7.99 -7.67; O -0.61 0.95 -11.47; Al 2.92 -8.15 -7.65; Ni 4.26 10.09 -3.74; Al -0.01 10.05 -5.81; Al 2.91 8.05 -7.89; Al -2.84 -8.11 -7.86; Si -4.32 -3.66 10.20; O 0.51 -2.37 11.47; Al -0.06 -6.31 -9.89; Ni -2.88 -6.31 -9.48; Al -0.19 6.17 -10.00; O 1.35 -8.81 7.70; O 2.76 6.33 9.60; O -0.22 -10.17 6.11; Si -2.43 7.55 8.84; Si 3.79 8.75 7.19; Al -2.88 10.06 -5.75; Al 2.86 10.05 -5.77; Al 2.87 6.12 -9.91; O 0.57 3.44 -11.48; O -3.70 0.06 11.43; Si -0.12 -6.01 10.46; O -3.84 -5.18 10.22; Al -3.00 6.18 -9.94; Al 3.09 -6.28 -9.97; O 4.21 -1.92 -11.27; O -0.57 4.80 11.27; O -3.46 8.60 8.11; O 3.48 3.09 -11.41; O 2.44 9.01 8.05; O -0.62 -4.80 11.44; O -3.26 6.72 9.94; Ni 1.26 7.99 -9.63; O 3.94 -10.21 6.21; Ni -1.54 8.17 -9.54; Ni 1.63 -8.22 -9.53; O -1.19 8.28 9.59; Ni 1.51 10.05 -7.85; Ni -1.55 10.07 -7.85; Al -3.48 -5.01 -11.38; O -2.99 -8.17 9.64; Si 3.90 6.62 10.69; Si 1.91 -9.88 8.77; Ni 4.31 10.10 -7.74; Ni 4.12 -8.46 -9.62; O 0.04 -7.33 11.38; Ni -3.91 8.66 -9.65; O 4.17 6.48 -11.25; O 3.20 -9.29 9.51; Si -0.21 9.02 10.62; O 3.71 -7.48 11.29; Al 0.03 10.12 -9.73; O 0.70 -10.20 9.79; Si -4.24 -8.76 10.48; Al 2.65 9.95 -10.37; O -0.95 -9.44 -11.20; O 1.03 9.36 -11.35; O -3.51 -8.74 -11.46; Al -2.55 10.51 -10.32; O 3.76 9.09 -11.50"}, "run_times": ["relaxations with the learned potential PET-MAD, which propose the guest's sites, 3 runs (128 to 320 atoms): 44 to 2,103 s each on 16 vCPUs (AMD EPYC).", "r²SCAN relaxation, 2 runs (128 atoms): 140 to 256 s each on 8 vCPUs (AMD EPYC).", "r²SCAN single point, with a search for lower electronic states, in the DFT code (128 atoms): 41 s on one H100.", "r²SCAN single point, with a search for lower electronic states, in the DFT code (128 atoms): 534 s on 16 vCPUs (AMD EPYC).", "PBEsol stresses of the perfect crystal, for its lattice, in the DFT code (2 atoms): 5 s on 16 vCPUs (AMD EPYC).", "PBEsol single point, with a search for lower electronic states, in the DFT code (128 atoms): 161 s on 16 vCPUs (AMD EPYC).", "PBEsol single point, with a search for lower electronic states, in the DFT code, 5 runs (128 to 320 atoms): 19 to 124 s each on one H200.", "RPBE stresses of the perfect crystal, for its lattice, in the DFT code (2 atoms): 7 s on 16 vCPUs (AMD EPYC).", "RPBE single point, with a search for lower electronic states, in the DFT code (128 atoms): 158 s on 16 vCPUs (Intel Xeon).", "RPBE single point, with a search for lower electronic states, in the DFT code (128 atoms): 23 s on one H100.", "r²SCAN relaxation, 6 runs (320 atoms): 22 to 68 s each on one H200.", "r²SCAN relaxation, 9 runs (320 atoms): 200 to 534 s each on 16 vCPUs (AMD EPYC, Intel Xeon).", "r²SCAN single point, with a search for lower electronic states, in the DFT code, 11 runs (320 atoms): 90 to 514 s each on one H200.", "RPBE single point, with a search for lower electronic states, in the DFT code, 4 runs (320 atoms): 40 to 150 s each on one H200."]}